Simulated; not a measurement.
{"formula": "CsTl2NbS4", "space_group": "I-42m", "property": "spin–orbit splittings at the band edges", "method": {"name": "r²SCAN with spin–orbit coupling", "program": "dft", "known_error": "In our tests on 11 semiconductors with no atom heavier than tellurium, r²SCAN's split-off energies were typically 5% under the measured ones (in Carrier and Wei, arXiv:cond-mat/0403409), while its gaps are usually too narrow, and its spin splittings have had only one test against measurement (Sakano et al., arXiv:1205.3005)."}, "notes": ["The bands, and so the gap, were made self-consistent with spin–orbit coupling, with no atom moved.", "Coordinates of k are in the reciprocal axes of the conventional cell.", "The remaining notes are on the crystal's structure and ground state.", "The gap in r²SCAN+rVV10 is typically 20 to 30% too narrow, by our tests.", "With spin–orbit coupling a gap in r²SCAN+rVV10 is usually too narrow, so it needn't be nearer the real one than the gap without."], "values": {"r²SCAN_gap_without_the_coupling_eV": 2.67, "r²SCAN_gap_with_the_coupling_eV": 2.54, "valence_top_at": "zone-boundary point k = (0.5, 0.5, 0)", "conduction_bottom_at": "near k = (0.79, 0.21, 0)", "valence_spin_splitting_meV": 0, "valence_spin_splitting_coefficient_α_eV_Å": 0.19, "conduction_spin_splitting_meV": 300}, "structure": {"cell": {"a": 7.675, "c": 8.291}, "sites": [["Cs", "2a", 0, 0, 0], ["Tl", "4c", 0, 0.5, 0], ["Nb", "2b", 0, 0, 0.5], ["S", "8i", 0.1759, 0.1759, 0.3485]], "relaxed_in": "r²SCAN+rVV10", "starting_structure": "a calculated one from the Open Quantum Materials Database"}, "ground_state": {"method": "r²SCAN+rVV10", "program": "dft", "energy_above_hull_meV_per_atom": 19, "magnetic_order": "none"}, "notes_on_the_results": {"notes": ["Without the coupling, neither edge is a threefold level that lies clear of the other bands, so no split-off energy is given.", "Spins at the valence edge: the band's two branches lie within 1 meV of each other. Near the zone-boundary point k = (0.5, 0.5, 0) they part by 2αk, with a linear coefficient α of 0.19 eV Å along [1 1 0] and next to nothing across it. The spins keep mostly to one axis, along [1 −1 0]. Their component along it makes up 100% of their squared length, with each direction of k weighted by its splitting squared. The points that are equivalent to it, or nearly, have other axes, and over them all the share is 50%. Rashba's pattern makes up 53% of the spins' squared length, with the same weights.", "Spins at the conduction edge: the band's two branches lie 303 meV apart. The edge is a valley away from the k-points at which time reversal makes them meet, so it has no linear coefficient. Of such points the band comes nearest to the edge at the zone-boundary point k = (0.5, 0.5, 0), 26 meV higher, near which its branches part by 2αk, with α of 0.36 eV Å across [0 0 1] and next to nothing along it."]}, "run_times": {"this_property": ["r²SCAN single point, 2 runs (8 atoms): 5 s (45 k-points) and 14 s (192 k-points) on 4 vCPUs.", "r²SCAN single point with band energies, 2 runs (8 atoms, 45 k-points): 8 s (bands at 34 k-points) and 12 s (bands at 10 k-points) on 4 vCPUs (Intel Xeon).", "r²SCAN+SOC single point with band energies (8 atoms, 45 k-points, with a search for the band edges over many further k-points): 18 s on 16 vCPUs (AMD EPYC).", "Together these used 7.4 vCPU-minutes."]}}